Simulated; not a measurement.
{"fragment": "AlH(CH3)I", "formula": "AlCH4I", "face": "Al₃Sc(111)", "about": "Part of a network of reactions for the thermal atomic layer deposition of Al3Sc on itself. The slab was cut from the crystal at rev-vdW-DF2's lattice (a = 4.094 Å), and is 7.3 Å thick, with its lowest 50% of atoms held and Al and Sc outermost. In rev-vdW-DF2 it had the lowest surface energy of 9 endings of 5 low-index faces that aren't polar, each in its smallest cell, at chemical potentials midway between those of the film's equilibria with its two neighbouring solids. In rev-vdW-DF2's tests of this slab with Cl, CO and an adatom, a finer k-mesh than the energies' moved an energy of adsorption by up to 0.03 eV (2.3%), a wider cell (where the site was the same) by 0.04 eV (2.8%), and more held layers by 0.11 eV (7.6%), where the percentages are of those energies' mean size.", "method": "Plane-wave PAW DFT. rev-vdW-DF2 made the structures and vibrations, from starts that learned potentials proposed, and r²SCAN+rVV10, optB88-vdW and RPBE are single points on those structures. optB88-vdW is close kin to rev-vdW-DF2, so their agreement shows little, and RPBE has no dispersion, so it binds large fragments too weakly. A star marks what is adsorbed. Each fragment is alone in its cell on a clean face, where a film that grows is crowded and rough. Energies are electronic, with no zero-point energy unless they say so. The slab is Al48Sc16, with its lowest 32 atoms held, in a cell of 1.16 nm² by 25 Å, with a dipole correction. Its k-mesh is 2×2 shifted for structures and 3×3 shifted for energies, which are extrapolated from a Gaussian smearing of 0.2 eV. Each energy had a search for lower electronic states. rev-vdW-DF2's also tested for a magnet, and the other methods have spin only where it found one. Free molecules and solids were relaxed in rev-vdW-DF2 too, in cells and meshes of their own, and each method has one cutoff for them and the slab. Atoms count as bonded within 1.22 times the sum of their covalent radii plus 0.1 Å, and hollows of different stacking aren't told apart. Wavenumbers are with the slab held still, so by the reduced mass the stretch of a bond to one of its atoms is too low, by up to about half where that atom is much the lighter.", "search": "The learned potential PET-MAD relaxed 112 starts, which were made by docking it at random sites. It then tried 64 changes to the lowest. Another learned potential relaxed 144 more starts. DFT relaxed 5 of the proposed structures.", "known_errors": ["Against 9 binding energies of H, O and small molecules on Ru, Rh and Ir, derived from measurements, the mean absolute error was 0.33 eV (29% of the mean size) in rev-vdW-DF2, 0.49 (43%) in r²SCAN+rVV10, 0.33 (29%) in optB88-vdW and 0.29 (25%) in RPBE. In rev-vdW-DF2, all of them were too strong. RPBE's error is mostly that of NH₃ and two alkanes, which it binds too weakly or not at all. In rev-vdW-DF2, 7 differences between them of over 0.2 eV (0.61 on average) were 25% off, and 100% had the right sign. So rev-vdW-DF2 missed our pass mark (0.2 eV and 25%, with differences under 50% off and 85% right in sign). Trends between faces are barely tested. No measured case had a halogen, a precursor or a large ligand, or was on Mo or a compound.", "In all 26 whole reactions that were checked against tabulated enthalpies (of metal halides, carbonyls and RuO₄), all four methods put the way from the gaseous precursor to the film too far uphill, by a mean 1.6 to 1.9 eV a molecule (47% to 57% of the mean size). Their spread doesn't show this error, and how it's shared among the steps is unknown.", "A random 75 early fragments were searched again, about three times as hard and from another seed. In rev-vdW-DF2 that found a state over 0.1 eV lower (3% of a mean formation energy) in 6 of them, by at most 0.8 eV. The larger ones among them had had about 50 to 65 starts on PET-MAD, where later ones have 112."], "first_starts_that_became_something_else_on_PET-MAD": {"AlH(CH3)* + I*": 32, "Al(CH3)I* + H*": 7, "AlH* + CH3* + I*": 2, "Al(CH3)* + H* + I*": 1, "others": 1}, "adsorption_energy_eV": {"reaction": "AlH(CH3)I(g) → AlH(CH3)I*", "rev-vdW-DF2": -1.93, "r²SCAN+rVV10": -2.07, "optB88-vdW": -1.91, "RPBE": -1.12, "range": "0.95 eV, 54% of their mean size (0.16 eV without RPBE)", "signs": "agree"}, "formation_energy_eV": {"reaction": "Al(solid) + CH4(g) + HI(g) → AlH(CH3)I* + 0.5 H2(g)", "rev-vdW-DF2": -1.83, "r²SCAN+rVV10": -1.9, "optB88-vdW": -2.01, "RPBE": -1.01, "range": "1.00 eV, 59% of their mean size (0.18 eV without RPBE)", "signs": "agree"}, "desorption": {"about": "Whole, by detailed balance with an ideal gas, assuming that every collision sticks with no barrier, on 15 sites a nm². It may react sooner. The adsorbate's atoms vibrate harmonically on a rigid slab, with imaginary modes and those under 50 cm⁻¹ raised to that, which understates the entropy of what is loosely bound.", "°C": [200, 300, 400], "rev-vdW-DF2_zero_point_change_on_adsorbing_eV": 0.01, "free_energy_of_adsorption_at_10_Pa_eV": {"rev-vdW-DF2": [-0.59, -0.32, -0.06], "r²SCAN+rVV10": [-0.73, -0.46, -0.2], "optB88-vdW": [-0.57, -0.3, -0.04], "RPBE": [0.22, 0.49, 0.75]}, "log10_rate_constant_per_s": {"rev-vdW-DF2": [-2.5, 0.9, 3.3], "r²SCAN+rVV10": [-4.0, -0.3, 2.2], "optB88-vdW": [-2.3, 1.1, 3.4], "RPBE": [6.1, 8.0, 9.4], "range": [10.1, 8.3, 7.2], "range_without_RPBE": [1.7, 1.4, 1.2]}}, "in_rev-vdW-DF2": {"bonded": "Al to 2 Al and 1 Sc; H to 1 Al and 1 Sc; I to 1 Sc", "bonds_to_the_slab_Å": {"Al1–Al(s)": [2.62, 2.98], "Al1–Sc(s)": [2.87], "H6–Al(s)": [1.85], "H6–Sc(s)": [2.1], "I7–Sc(s)": [3.09]}, "own_bonds_Å": {"Al1–C2": 1.96, "C2–H3": 1.1, "C2–H4": 1.1, "C2–H5": 1.1, "Al1–H6": 1.89, "Al1–I7": 2.69}, "bader_charge_e": -0.98, "bader_charges_e": {"Al1": 1.27, "C2": -0.72, "H3": 0.01, "H4": 0.01, "H5": 0.01, "H6": -0.87, "I7": -0.69}, "work_function_eV": {"clean": 4.43, "with_it": 4.4}, "d_band_centre_of_the_bonded_atoms_when_clean_eV": 1.95, "largest_move_of_a_slab_atom_Å": 0.17, "wavenumbers_cm-1": "26 31 58 73 96 117 139 191 232 625 637 665 697 924 1045 1166 1393 1396 2938 3016 3023", "poses_and_their_eV_above_it_on_the_structures_mesh": [["Al to 2 Al and 1 Sc; H to 1 Al and 1 Sc; I to 1 Sc", 0.0], ["Al to 2 Al and 1 Sc; H to 1 Al; I to 1 Sc", 0.09]], "structure_Å": "Al1 0.00 0.00 2.13; C2 0.75 -0.96 3.66; H3 -0.02 -1.58 4.13; H4 1.59 -1.60 3.36; H5 1.11 -0.24 4.42; H6 -1.25 -1.00 1.13; I7 -2.16 1.39 2.92; Sc(s) -1.76 0.66 -0.05; Al(s) 1.19 0.78 -0.07; Al(s) -0.27 -1.89 -0.16"}, "doubts": ["Some of these results are doubtful; see the notes after them."], "notes_on_the_results": {"doubts": ["In DFT 2 of its 5 starts didn't stay whole, and the lowest of those became AlH(CH3)* + I*, so this minimum may be a high and short-lived one, whose energy is no guide to how strongly the face binds it."]}, "run_times": ["a search for a fragment's poses with the learned potential PET-MAD (71 atoms): 544 s on 16 vCPUs (AMD EPYC).", "relaxations with a learned potential, and not DFT (71 atoms): 18 s on one shared H100.", "rev-vdW-DF2 relaxation of a slab, 6 runs (64 to 71 atoms): 17 to 195 s each on 16 vCPUs (AMD EPYC).", "rev-vdW-DF2 single point on a slab, with a search for lower electronic states, 3 runs (64 to 71 atoms): 14 to 224 s each on 16 vCPUs (AMD EPYC).", "r²SCAN+rVV10 single point on a slab, with a search for lower electronic states, 2 runs (64 to 71 atoms): 59 to 134 s each on 16 vCPUs (AMD EPYC).", "optB88-vdW single point on a slab, with a search for lower electronic states, 2 runs (64 to 71 atoms): 23 to 39 s each on 16 vCPUs (AMD EPYC).", "RPBE single point on a slab, with a search for lower electronic states, 2 runs (64 to 71 atoms): 12 to 37 s each on 16 vCPUs (AMD EPYC, Intel Xeon).", "rev-vdW-DF2 force constants of an adsorbate by finite differences in the DFT code, 2 runs (71 atoms): 205 to 294 s each on 16 vCPUs (AMD EPYC)."]}